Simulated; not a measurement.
{"formula": "Nb3B4", "space_group": "Immm", "property": "optical response and colour of a metal", "method": {"name": "r²SCAN", "program": "dft", "known_error": "In our tests on 21 metals, its reflectance near 633 nm missed the measured one by 4 percentage points in the median, but by 19 to 28 in copper, TiN and AuAl₂, and in an earlier test by 38 in VN."}, "notes": ["The spectrum is that of independent particles, without local fields or spin–orbit coupling. The free electrons' damping isn't calculated, but taken as 0.1 eV. The transitions between bands are smeared by 0.1 eV, and their lifetimes, which would smooth peaks and dips, are left out.", "A reflectance is a flat surface's at normal incidence, and the colour is that of its mirror reflection in daylight. They and ε are means over polarisations. The film is free-standing and has that mean ε, and the sunlight is AM1.5G. The sphere is far smaller than the wavelength, and a value for a range is a mean over photon energy.", "The lowest plasmon is taken as the first energy at which ε₁ rises through zero with an ε₂ under 2, or under 5 if that zero is sharp. The strongest peak of energy loss can lie far higher. Over 8 eV ε₁ often grazes zero, so the plasmon can be many eV wide, and another zero could have counted. Its energy hasn't been tested against measurement."], "values": {"unscreened_plasma_energy_of_free_electrons_eV": 5.84, "least_unscreened_plasma_energy_over_polarisations_eV": 5.47, "polarisation_of_plasmon_and_onset": "along a", "lowest_plasmon_eV": 23.01, "interband_onset_eV": null, "reflectance_percent": {"450 nm": 49, "550 nm": 50, "633 nm": 51, "650 nm": 52}, "permittivity_at_633_nm": {"ε1": 1.2, "ε2": 18}, "interband_ε2": {"0.5 eV": 56, "0.75 eV": 43, "1 eV": 29, "1.25 eV": 25, "1.5 eV": 22, "2 eV": 18, "3 eV": 16, "5 eV": 12}, "colour_CIELAB": {"L*": 76, "a*": -1, "b*": 1, "C*": 1}, "sunlight_absorbed_by_an_opaque_piece_percent": 40, "daylight_through_a_10_nm_film_percent": 24, "width_of_hyperbolic_range_eV": 0.0, "absorption_of_a_small_sphere_in_water_um2_per_um3": {"400 to 700 nm": 14, "700 to 1350 nm": 5.6}, "mean_interband_ε2_from_800_to_2500_nm": 33}, "structure": {"cell": {"a": 3.145, "b": 3.304, "c": 14.088}, "sites": [["Nb", "2a", 0, 0, 0], ["Nb", "4j", 0.5, 0, 0.185], ["B", "4i", 0, 0, 0.4359], ["B", "4j", 0.5, 0, 0.3675]], "relaxed_in": "r²SCAN", "starting_structure": "a calculated one from the Materials Project"}, "ground_state": {"method": "r²SCAN", "program": "dft", "energy_above_hull_meV_per_atom": 0, "magnetic_order": "none"}, "notes_on_the_results": {"notes": ["The free electrons' plasma energy is 5.84 eV (6.3 along a, 5.7 along b and 5.5 along c). The plasmon is given for light polarised along a, where the crystal conducts best. That polarisation's ε₁ first rises through zero at 1.99 eV, but with an ε₂ of 15 that is too damped to count as a plasmon. The lowest zero that is sharp, or has little loss, is the plasmon at 23.01 eV.", "For light polarised along a, the ε₂ of the transitions between bands is already over 1 at 0.3 eV, the lowest energy that is looked at, so no onset is given. A clear window, in which it stays under 1 just above the plasmon, is looked for only where the plasmon lies under 5 eV.", "At 633 nm, by axis, ε is −0.57 + 15i along a, 2.8 + 19i along b and 1.5 + 20i along c. Depending on the polarisation, it reflects 49% along a, 50% along b and 53% along c, a contrast of 3 points by the unrounded values.", "The absorption of a small sphere of it in water has no strong, clear peak between 0.5 and 5 eV, but rises to 40 μm² per μm³ by 5 eV. The sphere's plasmon needs ε₁ near −3.5 and a small ε₂.", "From 5.39 eV to 6.96 eV, ε₁ is negative for one polarisation and positive for another, and that is the widest of several such stretches. But to count as hyperbolic it has to be larger in size than ε₂ in both, and no such range is 0.05 eV wide. Within that stretch it comes nearest at 5.76 eV, where ε is 1.3 + 9.3i along a, −2.2 + 10i along b and 0.25 + 10i along c."]}, "run_times": {"this_property": ["r²SCAN single point with independent-particle optics (7 atoms, 800 k-points, 41 empty bands): 15 min on 4 vCPUs (AMD EPYC)."]}}